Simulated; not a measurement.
{"formula": "Y6WO12", "space_group": "R-3", "property": "pair of antisites", "of": {"defect": "W and Y on each other's sites", "charge": 0}, "method": {"name": "r²SCAN supercell, relaxed in a fixed cell", "program": "dft", "known_error": "It wasn't checked against measurement; in seven tests a larger cell changed it by up to 0.34 eV, and may change it by more where the two atoms aren't neighbours or leave their sites."}, "notes": ["Two nearby atoms of unlike elements, from among W and Y, were exchanged in a supercell of 114 atoms that repeats every 11.7 Å, and all atoms were relaxed in the fixed cell.", "Only the neutral defect was calculated, though in a crystal with a gap a charged one may cost less.", "The values leave out spin–orbit coupling.", "The remaining notes are on the crystal's structure and ground state.", "In a wide-gap oxide of Ti, V, Nb, Ta, Mo or W, the gap in r²SCAN is typically 0 to 15% below the measured edge of absorption, by our tests."], "values": {"energy_to_exchange_two_nearby_atoms_eV": 2.01}, "structure": {"cell": {"a": 9.762, "c": 9.323}, "sites": [["Y", "18f", 0.0419, 0.2546, 0.6439], ["W", "3a", 0, 0, 0], ["O", "18f", 0.0318, 0.2234, 0.4002], ["O", "18f", 0.0377, 0.1825, 0.8878]], "relaxed_in": "r²SCAN", "starting_structure": "a measured one from the Crystallography Open Database"}, "ground_state": {"method": "r²SCAN", "program": "dft", "energy_above_hull_meV_per_atom": 0, "magnetic_order": "none"}, "notes_on_the_results": {"notes": ["The cheapest pair is W–Y (4.04 Å), whose exchange takes 2.01 eV.", "The mean distance to the atoms that were nearest to each site goes from 1.94 to 2.26 Å with Y on W's site and from 2.29 to 1.95 Å with W on Y's site. The distances that shorten by 0.4 Å or more, to under 3.6 Å, are 2 O–W from 2.40 to 1.89 Å, 1 O–O from 3.22 to 2.55 Å, 1 O–O from 3.07 to 2.58 Å, 1 O–O from 3.33 to 2.84 Å, 1 O–O from 3.65 to 2.88 Å, 1 O–O from 3.54 to 3.08 Å and 1 more, which may include new bonds.", "The crystal's gap in r²SCAN is 3.49 eV, and the swap leaves no level deep in it, and no free electrons or holes. Its empty levels lie down to about 0.2 eV under the conduction band.", "A learned potential (PET-OMat) gave DFT its first guesses, and found no other low minimum by pushing the atoms around this pair, leaving aside any in which it goes back. Also relaxed: W–Y (3.59 Å), 0.19 eV higher."]}, "run_times": {"this_property": ["The learned potential PET-OMat, relaxations of a supercell with an antisite pair (114 atoms, 2 defect positions): 95 s on 16 vCPUs (AMD EPYC).", "r²SCAN relaxation in a fixed cell, 3 runs (114 atoms, 4 k-points): from 5.0 min (5 steps) to 8.8 min (7 steps) on 16 vCPUs, summing to 23 min.", "r²SCAN single point, 5 runs (114 atoms): from 2.7 min (12 k-points) to 5.2 min (4 k-points, spin-polarised) on 16 vCPUs, summing to 18 min.", "r²SCAN single point, 2 runs (19 atoms): 12 s (24 k-points) and 23 s (72 k-points) on 4 vCPUs (Intel Xeon).", "Together these used 11 vCPU-hours.", "Its runs, timed or not, include those on the perfect crystal."]}}